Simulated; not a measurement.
{"formula": "YCoNi2", "space_group": "R-3m", "property": "orbital make-up of the electronic states", "method": {"name": "r²SCAN, with Löwdin's projections of the states", "program": "our DFT code", "known_error": "In our tests on 61 crystals, our DFT code and VASP agreed within 0.05 eV on a centre and 1 point on a share nine times in ten, but another choice of orbitals often changes a share by 10 to 60% of itself, and typically moves a centre by 0.1 eV, or by 0.3 for an early metal's d and 0.7 for a metal's p."}, "notes": ["Our DFT code projects the states on free atoms' orbitals, made orthogonal by Löwdin's method, and our own script averages over energy, so counts and shares are approximate.", "A shell's centre is the mean energy of the middle 80% of its filled states, over all its element's atoms, and its marks are the means around their 10% and 90% points. Its count includes its share of the bonds, so a formally empty shell has one too.", "Energies are from the Fermi level, and states are counted down to −12 eV, or −17 for Y 4d. A shell may have gaps between its marks, so its centre is a mean and needn't be a level. Weight in a distant band can pull a mark far out, and the centre too.", "Densities of states are of both spins, and are converged to about 5%, except beside narrow peaks and in dips. Those at the Fermi level are averaged over about 0.1 eV, so beside a steep edge they take in its tail.", "The rest of the states lies in shells that aren't named, such as most elements' outer s, or in no orbital, as between the atoms. Most metals' empty p shells aren't projected on, so their neighbours' counts and shares take in part of that weight.", "The d shell of Y is wide enough to take in part of the neighbours' states, so its weight in the filled states and at the Fermi level can be too high.", "The remaining notes are on the crystal's structure and ground state.", "r²SCAN puts the magnetic metals Cr, Fe and Co too low in energy beside many of their compounds, so one that has been made can seem unstable, most of all where that element is among its competing phases.", "r²SCAN can give a metal moments that are too large, or that the real one lacks, and can choose the wrong order."], "structure": {"cell": {"a": 4.954, "c": 24.308}, "sites": [["Y", "3a", 0, 0, 0], ["Y", "6c", 0, 0, 0.1385], ["Co", "3b", 0, 0, 0.5], ["Co", "6c", 0, 0, 0.3308], ["Ni", "18h", 0.1651, 0.8349, 0.4137]], "relaxed_in": "r²SCAN", "starting_structure": "a calculated one from the Open Quantum Materials Database"}, "values": {"filled_shells": {"Y 4d": {"electrons_per_atom": 2.3, "centre_eV": -2.68, "lower_mark_eV": -4.9, "upper_mark_eV": -0.7}, "Co 3d": {"electrons_per_atom": 7.8, "centre_eV": -2.46, "lower_mark_eV": -4.2, "upper_mark_eV": -0.7}, "Ni 3d": {"electrons_per_atom": 8.8, "centre_eV": -2.21, "lower_mark_eV": -3.7, "upper_mark_eV": -0.9}}, "states_at_the_fermi_level_per_eV_per_atom": 0.85, "mean_states_per_eV_per_atom_in_ranges_from_the_fermi_level": {"−1.5 to 0 eV": 1.25, "−0.3 to 0 eV": 0.56, "0 to 0.3 eV": 0.95, "0 to 1.5 eV": 0.83}, "shares_at_the_fermi_level_percent": {"Co 3d": 38, "Ni 3d": 33, "Y 4d": 16, "the rest": 14}, "states_at_the_fermi_level_per_eV_per_atom_of_its_element": {"Y 4d": 0.54, "Co 3d": 1.28, "Ni 3d": 0.55}}, "ground_state": {"method": "r²SCAN", "program": "our DFT code", "energy_above_hull_meV_per_atom": 56, "magnetic_order": "ferromagnetic"}, "notes_on_the_results": {"notes": ["Within 1.5 eV of the Fermi level the density of states, per eV and atom and averaged over about 0.1 eV, is highest (2.36) at the lower end of that range. Within 1.5 eV of the Fermi level it is lowest (0.48) at −0.15 eV."]}, "run_times": {"this_property": ["Our DFT code, r²SCAN single point with density of states (12 atoms, 9×9×9 k-mesh, 16×16×16 k-mesh for the density of states, spin-polarised): 3.1 min on 16 vCPUs (Intel Xeon)."]}}